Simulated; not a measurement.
{"formula": "Y6Au2Se3S", "space_group": "C2/m", "property": "orbital make-up of the electronic states", "method": {"name": "r²SCAN, with Löwdin's projections of the states", "program": "our DFT code", "known_error": "In our tests on 61 crystals, our DFT code and VASP agreed within 0.05 eV on a centre and 1 point on a share nine times in ten, but another choice of orbitals often changes a share by 10 to 60% of itself, and typically moves a centre by 0.1 eV, or by 0.3 for an early metal's d and 0.7 for a metal's p."}, "notes": ["Our DFT code projects the states on free atoms' orbitals, made orthogonal by Löwdin's method, and our own script averages over energy, so counts and shares are approximate.", "A shell's centre is the mean energy of the middle 80% of its filled states, over all its element's atoms, and its marks are the means around their 10% and 90% points. Its count includes its share of the bonds, so a formally empty shell has one too.", "Energies are from the Fermi level, and states are counted down to −12 eV, or −17 for Y 4d, Se 4p and S 3p. A shell may have gaps between its marks, so its centre is a mean and needn't be a level. Weight in a distant band can pull a mark far out, and the centre too.", "Densities of states are of both spins, and are converged to about 5%, except beside narrow peaks and in dips. Those at the Fermi level are averaged over about 0.1 eV, so beside a steep edge they take in its tail.", "The rest of the states lies in shells that aren't named, such as most elements' outer s, or in no orbital, as between the atoms. Most metals' empty p shells aren't projected on, so their neighbours' counts and shares take in part of that weight.", "The d shell of Y is wide enough to take in part of the neighbours' states, so its weight in the filled states and at the Fermi level can be too high.", "These states are calculated without spin–orbit coupling, which would split Au 5d and Se 4p."], "values": {"filled_shells": {"Y 4d": {"electrons_per_atom": 2.1, "centre_eV": -3.06, "lower_mark_eV": null, "upper_mark_eV": -0.3}, "Au 5d": {"electrons_per_atom": 9.5, "centre_eV": -5.23, "lower_mark_eV": -5.7, "upper_mark_eV": -4.5}, "Se 4p": {"electrons_per_atom": 4.7, "centre_eV": -4.7, "lower_mark_eV": -5.9, "upper_mark_eV": -3.8}, "S 3p": {"electrons_per_atom": 4.7, "centre_eV": -5.2, "lower_mark_eV": -6.1, "upper_mark_eV": -4.2}}, "states_at_the_fermi_level_per_eV_per_atom": 0.46, "mean_states_per_eV_per_atom_in_ranges_from_the_fermi_level": {"−1.5 to 0 eV": 0.44, "−0.3 to 0 eV": 0.41, "0 to 0.3 eV": 0.42, "0 to 1.5 eV": 0.53}, "shares_at_the_fermi_level_percent": {"Y 4d": 76, "Se 4p": 5, "Au 5d": 3, "S 3p": 1, "the rest": 16}, "states_at_the_fermi_level_per_eV_per_atom_of_its_element": {"Y 4d": 0.69, "Au 5d": 0.089, "Se 4p": 0.085, "S 3p": 0.047}}, "structure": {"cell": {"a": 18.295, "b": 3.986, "c": 8.389, "beta": 107.81}, "sites": [["Y", "4i", 0.1606, 0, 0.1014], ["Y", "4i", 0.1671, 0, 0.6079], ["Y", "4i", 0.4921, 0, 0.2556], ["Au", "4i", 0.3229, 0, 0.1365], ["Se", "2a", 0, 0, 0], ["Se", "4i", 0.3402, 0, 0.6472], ["S", "2c", 0, 0, 0.5]], "relaxed_in": "r²SCAN", "starting_structure": "a calculated one from the Alexandria database"}, "ground_state": {"method": "r²SCAN", "program": "our DFT code", "energy_above_hull_meV_per_atom": 32, "magnetic_order": "none"}, "notes_on_the_results": {"notes": ["Part of Y 4d lies far down, among the s bands, which pull its lower mark down to −8.3 eV, so that isn't given as a value.", "Within 1.5 eV of the Fermi level the density of states, per eV and atom and averaged over about 0.1 eV, is highest (0.84) at the upper end of that range. Unaveraged, it is under 0.002, as in a gap or a very light band, from about −3.37 to −1.47 eV."]}, "run_times": {"this_property": ["Our DFT code, r²SCAN single point with density of states (12 atoms, 405 k-points, 2,601-point k-mesh for the density of states): 1.8 min on 16 vCPUs (AMD EPYC)."]}}